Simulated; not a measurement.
{"formula": "BaHf(PO4)2", "space_group": "C2/m", "property": "point defect", "of": {"defect": "N on O's site", "site": ["O", "8j", 0.0349, 0.2637, 0.3111]}, "method": {"name": "r²SCAN supercell at one k-point, searched from several starting structures in PBEsol, relaxed in VASP, given its energies by single points in our DFT code, corrected for its size, and set against HSE06's band edges", "program": "VASP 6.6.1 for the supercells' structures, with our DFT code for their energies, our DFT code for the band edges and the permittivity, and pydefect 0.10.1 for the correction", "known_error": "Twenty-four acceptors' levels were 0.26 eV from measured ones on average, and mostly too deep; formation energies were 0.5 eV off for Schottky and Frenkel pairs, nearly all in halides, and a like calculation of neutral oxygen vacancies was 0.8 eV off. All those tests but the oxygen vacancies' had VASP's energies for the supercells, and not our DFT code's. The cells weren't relaxed again in our DFT code, which would usually change the energies only slightly. A capture's relaxation and emission peak are more sensitive to that."}, "notes": ["Each charge's spin was chosen at a k-point that splits degenerate levels, and in PBEsol unless another came close there, so a higher one may be the true one. Only the nearest neighbours are listed, so longer bonds may be left out. HSE06 often makes so wide a gap too narrow, by a few tenths of an eV or, in the widest, by over 2 eV, so levels may lie further from one edge or both than is given, and one just inside the true gap may be missed. The edges' error also passes into the formation energies of charged states, and of those with a shallow or localised carrier.", "The remaining notes are on the crystal's structure and ground state.", "The gap in r²SCAN is typically 20 to 30% too narrow, by our tests."], "values": {"host_band_gap_eV": 6.82, "stable_charges": [1, 0, -1], "transition_levels": [{"charges": "+1/0", "above_valence_band_eV": 1.4, "below_conduction_band_eV": 5.42}, {"charges": "0/-1", "above_valence_band_eV": 2.48, "below_conduction_band_eV": 4.34}], "formation_energy_with_fermi_level_at_valence_band_top_eV": {"+1": null, "0": 2.58, "-1": 5.07}, "formation_energy_with_fermi_level_in_mid_gap_eV": 1.65, "growth_for_these_energies": {"favours_the_defect": "most", "chemical_potentials_from_elements_at_0_K_eV": {"N": -1.03, "O": -3.65}, "in_equilibrium_with": ["N₂ gas at 1000 K and 1 bar", "elemental P", "solid Ba₃(PO₄)₂ from the Materials Project", "solid HfO₂ from the Materials Project"]}, "unpaired_electrons": {"+1": null, "0": 1, "-1": 0}, "capture_of_a_carrier": {"charge_before": 0, "captures": "electron", "zero_phonon_line_eV": 4.34, "relaxation_energy_eV": null, "mean_phonon_energy_meV": null, "huang_rhys_factor": null, "classical_barrier_to_nonradiative_capture_eV": null, "emission_peak_if_radiative_eV": null, "emission_width_at_300_K_eV": null}}, "structure": {"cell": {"a": 8.546, "b": 5.313, "c": 7.892, "beta": 93.46}, "sites": [["Ba", "2a", 0, 0, 0], ["Hf", "2c", 0, 0, 0.5], ["P", "4i", 0.3636, 0, 0.719], ["O", "4i", 0.2282, 0, 0.5828], ["O", "4i", 0.313, 0, 0.8991], ["O", "8j", 0.0349, 0.2637, 0.3111]], "relaxed_in": "r²SCAN", "starting_structure": "a calculated one from the Materials Project"}, "ground_state": {"method": "r²SCAN", "program": "our DFT code", "energy_above_hull_meV_per_atom": 0, "magnetic_order": "none"}, "notes_on_the_results": {"notes": ["Charges from +1 to −1 were calculated, in a supercell of 48 atoms whose images lie 9.5 Å apart. There, at one mean-value k-point, away from Γ, VASP relaxed 13 defect structures with PBEsol, and then, with r²SCAN, the best at each charge that the defect held. A relaxation stops, often at its first step in the second functional, once it is predicted to gain under 4 meV more in the first or 8 meV in the second, and that gain is counted. One that runs out of steps may have up to 50 meV left. The size correction (after Kumagai and Oba) uses a static permittivity of 8.1 to 17.8 by axis. Of three sites it is on the one that is lowest at a charge of −1, by 0.27 and 0.48 eV in PBEsol. Its other charges were started only there, and on another site its levels may differ.", "Aligned by the mean electrostatic potential, HSE06's valence-band top lies 0.81 eV below r²SCAN's, and its conduction-band bottom 0.43 eV above r²SCAN's, whose gap is 5.58 eV with the supercell's settings. These values leave out spin–orbit coupling, which narrows the ground state's gap by 0.02 eV. Unless it is said below, a deep level stays put while those edges move, so its depth changes by that edge's shift.", "The formation energies and levels are from single points in our DFT code with r²SCAN, at the same k-point, on the structures that VASP relaxed: the perfect cell's and the defect's at charges of +1, 0 and −1. The elements' energies are our DFT code's too, as the chemical potentials are. The structures, the spins, the orbitals that decide which states count and the relaxation that follows a capture are VASP's. So are r²SCAN's own gap and band edges above, and the energy by which the perfect crystal traps a carrier, which therefore compares only roughly with the energies here.", "At a charge of −1, it has 1 P at 1.56 Å and 1 Hf at 1.98 Å, where O had 1 P at 1.55 Å and 1 Hf at 2.08 Å. At a charge of 0, with one unpaired electron and 76% of the atoms' spin on one N, it has 1 P at 1.63 Å and 1 Hf at 2.16 Å, where O had 1 P at 1.55 Å and 1 Hf at 2.08 Å. At a charge of +1, with two unpaired electrons and 71% of the atoms' spin on one N, it has 1 P at 1.66 Å and 1 Hf at 2.29 Å, where O had 1 P at 1.55 Å and 1 Hf at 2.08 Å.", "At a charge of 0 the defect can capture an electron from the conduction-band bottom, which frees 4.34 eV. The energy that the atoms then give to phonons is too sensitive to the small forces that were left on the initial structure, so it isn't given, and nor is what follows from it. Any error in HSE06's gap passes into these energies. The electron is taken from its band's edge, though by this method it first traps itself in this crystal, by 0.84 eV, which would lower the zero-phonon line by as much.", "N₂ and O₂ are taken as no richer than at 1000 K and 1 bar, and all else is at 0 K. With the Fermi level less than 1.76 eV below the conduction-band bottom its energy is below zero, so it would form until it had pushed the Fermi level back.", "With two or more holes, this defect may have a lower structure than the search found, since the atoms around it can then bond or move in more ways than were tried. So the values that this is likeliest to change aren't given, and the others are for the structures that were found."]}, "run_times": {"this_property": ["Our DFT code, r²SCAN single point (12 atoms, 48 k-points): 9 s on 4 vCPUs (AMD EPYC).", "Our DFT code, HSE06 single point with band energies (12 atoms, 30 k-points, bands at 3 k-points): 56 s on 16 vCPUs (AMD EPYC).", "Our DFT code, r²SCAN single point with band energies (12 atoms, 108 k-points, bands at 4 k-points): 10 s on 4 vCPUs (AMD EPYC).", "Our DFT code, r²SCAN DFPT Γ-point phonons, permittivity and Born charges with their ground state (12 atoms, 48 k-points, further k-points of its own for the field's response): 26 s on 16 vCPUs (AMD EPYC).", "pydefect, finite-size charge corrections, 14 runs: 2 to 4 s each on 4 vCPUs (AMD EPYC), summing to 35 s.", "Our DFT code, r²SCAN single point, 4 runs (48 atoms, 1 k-point): from 10 s to 35 s (spin-polarised, charged cell) on 4 vCPUs (Intel Xeon), summing to 97 s.", "Its runs, timed or not, include those on the perfect crystal, and any on an element, but not those behind its hull of competing phases."]}}